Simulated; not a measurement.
{"formula": "InPS4", "space_group": "I-4", "property": "the gap, split-off energies, and Rashba and valley splittings of an insulator", "method": {"name": "a study of the band edges with spin–orbit coupling, starting from the crystal as relaxed in r²SCAN", "program": "dft", "settings": {"functional": "r2SCAN"}, "run_in": "r²SCAN with spin–orbit coupling", "as_run": ["The DFT code calculated the crystal again in r²SCAN with spin–orbit coupling, self-consistently and with no atom moved."], "in_general": "The DFT code finds the band edges self-consistently with spin–orbit coupling, on the ground state's structure. A Rashba or other linear coefficient is half the slope at which the spins' branches part, from where time reversal joins them. In r²SCAN, split-off energies lie typically 5% under the measurements in Carrier and Wei (arXiv:cond-mat/0403409). One giant Rashba splitting matches Sakano's photoemission (arXiv:1205.3005). The gaps are too narrow. The DFT code gives the levels and spins. Our own scripts take their differences and slopes, and take the crystal field out of a split-off energy by Hopfield's model."}, "notes": ["The DFT code calculated the crystal again in r²SCAN with spin–orbit coupling, self-consistently and with no atom moved."], "structure": {"cell": {"a": 5.757, "c": 9.043}, "sites": [["In", "2a", 0, 0, 0], ["P", "2c", 0, 0.5, 0.25], ["S", "8g", 0.1953, 0.2688, 0.3693]], "relaxed_in": "r²SCAN", "starting_structure": "a measured one from the Crystallography Open Database"}, "values": {"band_gap_with_spin–orbit_coupling_in_r²SCAN_in_eV": 2.87, "split-off_energy_of_the_valence_edge_in_r²SCAN_in_eV": null, "spin_splitting_at_the_valence_edge_in_r²SCAN_in_meV": 0, "linear_coefficient_of_the_valence_edge's_spin_splitting_in_r²SCAN_in_eV_Å": 0.03, "share_of_Rashba's_pattern_in_the_valence_edge's_spins_in_r²SCAN_in_%": 0, "share_of_the_valence_edge's_spins_on_one_axis_in_r²SCAN_in_%": null, "overall_share_of_the_valence_edge's_spins_on_one_axis_in_r²SCAN_in_%": null, "split-off_energy_of_the_conduction_edge_in_r²SCAN_in_eV": null, "spin_splitting_at_the_conduction_edge_in_r²SCAN_in_meV": 0, "linear_coefficient_of_the_conduction_edge's_spin_splitting_in_r²SCAN_in_eV_Å": 0.02, "share_of_Rashba's_pattern_in_the_conduction_edge's_spins_in_r²SCAN_in_%": 0, "share_of_the_conduction_edge's_spins_on_one_axis_in_r²SCAN_in_%": null, "overall_share_of_the_conduction_edge's_spins_on_one_axis_in_r²SCAN_in_%": null, "valley_splitting_of_the_valence_edge_in_r²SCAN_in_meV": 0}, "notes_on_the_results": {"notes": ["Band gap with the coupling: 2.87 eV, indirect, from the zone-boundary point k = (0.5, 0.5, 0) to Γ, against 2.87 eV without it. At the valence edge's k-point the direct gap is only 60 meV wider. Here k is in the reciprocal axes of the conventional cell.", "Without the coupling, neither edge is a threefold level that lies clear of the other bands, so no split-off energy is given.", "Spins at the valence edge: the band's two branches lie within 1 meV of each other. Near the zone-boundary point k = (0.5, 0.5, 0) they have no splitting that is linear in k, or one with a coefficient under 0.05 eV Å.", "Spins at the conduction edge: the band's two branches lie within 1 meV of each other. Near Γ they have no splitting that is linear in k, or one with a coefficient under 0.05 eV Å."]}, "run_times": {"this_calculation": ["r²SCAN+SOC single point with band energies (6 atoms, 4×4×4 k-mesh, with a search for the band edges over many further k-points): 10 s on 16 vCPUs (Intel Xeon)."]}}